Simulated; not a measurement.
{"formula": "Ti10ZnSb5", "space_group": "I422", "property": "Mössbauer parameters", "of": {"nucleus": "121Sb"}, "method": {"name": "r²SCAN", "program": "dft", "known_error": "In our tests its isomer shifts missed 16 measured ones by 0.5 mm/s on average, and its quadrupole couplings missed 83 measured ones of various elements, three of them Sb's, by 10% in the median."}, "notes": ["The parameters are for atoms at rest. Velocities are for the γ ray of 37.13 keV. The coupling is eQVzz, for the ground level's tabulated quadrupole moment Q of −543 mb (Stone, IAEA, INDC(NDS)-0833, 2021). A site's number counts its element's sites in the structure's order.", "The isomer shift is against InSb, from the density at the nucleus by a straight line that is fitted to the measured shifts of 16 sites. In our tests that line put InSb itself at +0.47 mm/s, and not at zero. How well it ranks similar crystals hasn't been tested.", "Spin–orbit coupling is left out, which can move the gradients at and beside Sb. In our tests it moved some heavy elements' by next to nothing, and Bi's in Bi₂Se₃ by over half."], "values": {"sites": {"Sb1": {"isomer_shift_mm_per_s": 2.36, "quadrupole_coupling_mm_per_s": -3.39, "Vzz_1e21_V_per_m2": 7.73, "asymmetry": 0, "Vzz_axis": "along c (towards a neighbouring Zn)"}, "Sb2": {"isomer_shift_mm_per_s": 2.32, "quadrupole_coupling_mm_per_s": -5.69, "Vzz_1e21_V_per_m2": 13.0, "asymmetry": 0.64, "Vzz_axis": "at 62° to its shortest bond (to Ti)"}}, "mean_isomer_shift_mm_per_s": 2.33}, "structure": {"cell": {"a": 10.473, "c": 5.26}, "sites": [["Ti", "4c", 0, 0.5, 0], ["Ti", "16k", 0.076, 0.2223, 0.2425], ["Zn", "2a", 0, 0, 0], ["Sb", "2b", 0, 0, 0.5], ["Sb", "8j", 0.1635, 0.6635, 0.25]], "relaxed_in": "r²SCAN", "starting_structure": "a guess, made by putting other elements into another crystal's structure, and relaxing or resizing it with learned potentials"}, "ground_state": {"method": "r²SCAN", "program": "dft", "energy_above_hull_meV_per_atom": 0, "magnetic_order": "none"}, "notes_on_the_results": {"notes": ["By Löwdin's projections, Sb1's valence shell holds 1.54 s and 4.01 p electrons, of which the p orbital along the axis of Vzz holds 1.34 electrons, and the two across it 1.34 each on average; Sb2's valence shell holds 1.52 s and 3.89 p electrons, of which the p orbital along the axis of Vzz holds 1.26 electrons, and the two across it 1.31 each on average. These counts move charge from anions to cations, so they compare only between sites with like neighbours, and to about 0.03 electron. In our tests an imbalance of under 0.2 electron followed the gradient poorly. In a few test crystals an s electron was worth about −19 mm/s of shift, and a p electron +1."]}, "run_times": {"this_property": ["r²SCAN single point with electric field gradients (16 atoms, 648 k-points): 29 s on 16 vCPUs (AMD EPYC).", "r²SCAN single point with electric field gradients (16 atoms, 320 k-points): 68 s on 4 vCPUs (Intel Xeon).", "r²SCAN single point (16 atoms, 320 k-points): 1.7 min on 4 vCPUs (Intel Xeon).", "Together these used 19 vCPU-minutes."]}}